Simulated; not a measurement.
{"formula": "Ni2CuAl", "space_group": "Cmmm", "property": "relaxed structure and formation energy", "method": {"name": "r²SCAN", "program": "dft", "known_error": "On alloys and other crystals with few anions or none in our tests, it missed measured formation enthalpies by 0.05 eV per atom and volumes by 1.5% on average. Its competing phases and elements may have used any of our builds. Put on one zero, their energies agreed within 0.13 meV per atom in nine of ten, but about one magnetic run in fifty ended in another state."}, "notes": ["A learned potential took the relaxation's first steps, and DFT finished it. No distortion of lower symmetry was looked for, except any that an order of spins or orbitals brings, so the crystal may be unstable against one.", "The hull is built from a list of measured and predicted phases of these elements, in the same method. Most of those were relaxed by a learned potential and then loosely by DFT, which in a few left the potential's cell as it was.", "In our tests the cohesive energies of 22 transition metals missed by 0.4 eV per atom on average, and a compound carries its elements' errors in proportion.", "The states at the Fermi level are averaged over about 0.1 eV.", "The formation energy is relative to ferromagnetic fcc Ni, fcc Cu and fcc Al."], "values": {"formation_energy_eV_per_atom": -0.341, "energy_above_hull_meV_per_atom": 46, "cohesive_energy_eV_per_atom": 4.54, "band_gap_eV": 0.0, "states_at_fermi_level_per_eV_per_atom": 0.36, "unenhanced_sommerfeld_coefficient_mJ_per_K2_per_mol_of_atoms": 0.84, "density_g_per_cm3": 7.65, "volume_Å3_per_atom": 11.28, "magnetic_order": "none", "dimensions_of_bonding": 3, "is_polar": false, "nearest_neighbours_Å": {"Ni–Al": 2.47, "Ni–Cu": 2.47}, "neighbours": {"Ni": "4 Cu at 2.47 Å, 4 Al at 2.47 Å and 4 Ni (2 at 2.62 and 2 at 2.70 Å) [cuboctahedron]", "Cu": "8 Ni at 2.47 Å, 2 Al at 2.62 Å and 2 Cu at 2.70 Å [cuboctahedron]", "Al": "8 Ni at 2.47 Å, 2 Cu at 2.62 Å and 2 Al at 2.70 Å [cuboctahedron]"}, "lowest_mixture_of_other_formulas": [{"formula": "Ni2Al", "space_group": "Pmma", "share_of_atoms": 0.75, "formation_energy_eV_per_atom": -0.515, "structure_is_by_analogy": true}, {"formula": "Cu", "share_of_atoms": 0.25}], "energy_above_that_mixture_meV_per_atom": 45}, "measured": ["Measured on Ni2CuAl (alloy, Pm-3m): formation enthalpy -155.6 kJ/mol (high-temperature direct reaction calorimetry).", "Measured on Ni2CuAl (alloy, Pm-3m): formation enthalpy -155.6 kJ/mol, or -0.4032 eV/atom (high-temperature direct reaction calorimetry)."], "structure": {"cell": {"a": 5.237, "b": 6.378, "c": 2.703}, "sites": [["Ni", "4e", 0.25, 0.25, 0], ["Cu", "2c", 0.5, 0, 0.5], ["Al", "2d", 0, 0, 0.5]], "relaxed_in": "r²SCAN", "before_relaxation": {"source": "a calculated one from the Alexandria database", "space_group": "Cmmm", "cell": {"a": 5.292, "b": 6.464, "c": 2.731}, "sites": [["Ni", "4e", 0.25, 0.25, 0], ["Cu", "2c", 0.5, 0, 0.5], ["Al", "2d", 0, 0, 0.5]]}}, "notes_on_the_results": {"notes": ["The crystal lies 46 meV per atom above another structure of this formula, one built by analogy with a form of Pt₂CuAl, in space group P4/mmm. That structure has a formation energy of −0.387 eV per atom and 11.2 Å³ per atom, and is listed with 4 atoms in its primitive cell. On its own mesh of k-points, that structure's gap is zero in r²SCAN.", "No lower state came from starting with parallel spins."]}, "run_times": {"relaxation_and_ground_state": ["The learned potential PET-OMat, first guess at the structure, which DFT may not use (4 atoms): 11 s on 4 vCPUs (AMD EPYC).", "r²SCAN single point, 4 runs (4 atoms): from 7 s (216 k-points, spin-polarised) to 13 s (686 k-points, spin-polarised, light settings) on 4 vCPUs (Intel Xeon), summing to 39 s.", "r²SCAN relaxation (4 atoms, 784 k-points, 7 steps): 18 s on 4 vCPUs (Intel Xeon).", "r²SCAN relaxation (4 atoms, 4,864 k-points, 7 steps): 11 s on 16 vCPUs (AMD EPYC).", "r²SCAN single point with band energies (4 atoms, 1,024 k-points, bands at 708 k-points): 16 s on 4 vCPUs (Intel Xeon).", "Together these used 8.5 vCPU-minutes."]}}